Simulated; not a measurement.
{"formula": "BN", "space_group": "Fmm2", "property": "Seebeck coefficient against doping and temperature", "of": {"carriers": "holes"}, "method": {"name": "Boltzmann equation at a constant relaxation time, on HSE06's bands with spin–orbit coupling, as our own script fitted them to its levels and r²SCAN's", "program": "The DFT code and BoltzTraP2 26.3.1", "known_error": "In our only tests with gaps over 1 eV in r²SCAN, on three oxides and TiCoSb, whose gaps reach 2.2 eV, it fell short of all 14 measured coefficients, typically by a third."}, "notes": ["BoltzTraP2 interpolated the bands from 732 k-points that symmetry leaves distinct, and misses further points near the edges by about 1 meV.", "Each mass is that of one parabolic band with as many holes and the same conductivity or Seebeck coefficient.", "The values without an axis are for grains of all orientations side by side.", "While one sign of carrier conducts, the coefficient depends on how the relaxation time changes with energy, and not on its length. The second set of values has scattering in proportion to the density of states, which in doped crystals missed measurements by more, nearly always falling short, and sometimes had the wrong sign.", "Doping only moves the Fermi level in the static crystal's bands, which is crude at 10²¹ per cm³. Phonon drag and polarons are left out, and whether the crystal can be so doped or so heated isn't calculated.", "The remaining notes are on the crystal's structure and ground state.", "The gap in r²SCAN+rVV10 is typically 20 to 30% too narrow, by our tests."], "caution": "Some of these results are doubtful; see the notes after them.", "structure": {"cell": {"a": 2.502, "b": 6.586, "c": 4.327}, "sites": [["B", "4a", 0, 0, 0], ["N", "4a", 0, 0, 0.3335]], "relaxed_in": "r²SCAN+rVV10", "starting_structure": "a calculated one from the Materials Project"}, "values": {"net_doping_per_cm3": [1e+18, 1e+19, 1e+20, 1e+21], "seebeck_coefficient_microvolt_per_K": {"300 K": [552, 355, 171, 53], "600 K": [649, 451, 258, 105], "900 K": [712, 514, 319, 151]}, "seebeck_coefficient_with_scattering_by_density_of_states_microvolt_per_K": {"300 K": [499, 304, 129, 27], "600 K": [592, 394, 204, 56], "900 K": [646, 448, 253, 87]}, "seebeck_coefficient_by_axis_microvolt_per_K": {"a": {"300 K": [552, 355, 171, 54], "600 K": [650, 452, 260, 107], "900 K": [714, 516, 321, 154]}, "b": {"300 K": [550, 354, 169, 51], "600 K": [645, 447, 254, 98], "900 K": [703, 505, 310, 139]}, "c": {"300 K": [552, 355, 171, 54], "600 K": [649, 452, 259, 106], "900 K": [713, 515, 320, 152]}}, "conductivity_over_relaxation_time_1e18_per_ohm_m_s": {"300 K": [0.032, 0.32, 3.2, 31], "600 K": [0.031, 0.31, 3.1, 30], "900 K": [0.031, 0.31, 3.1, 30]}, "conductivity_over_relaxation_time_by_axis_1e18_per_ohm_m_s": {"a": {"300 K": [0.036, 0.36, 3.6, 35], "600 K": [0.036, 0.36, 3.6, 35], "900 K": [0.036, 0.36, 3.5, 35]}, "b": {"300 K": [0.015, 0.15, 1.5, 14], "600 K": [0.014, 0.14, 1.4, 13], "900 K": [0.014, 0.14, 1.4, 13]}, "c": {"300 K": [0.044, 0.44, 4.4, 43], "600 K": [0.043, 0.43, 4.3, 42], "900 K": [0.043, 0.43, 4.3, 42]}}, "fermi_level_below_the_valence_band_top_eV": {"300 K": [-0.1, -0.04, 0.04, 0.22], "600 K": [-0.26, -0.14, -0.01, 0.2], "900 K": [-0.44, -0.26, -0.07, 0.18]}, "conductivity_mass_in_electron_masses": {"300 K": [0.88, 0.88, 0.89, 0.92], "600 K": [0.9, 0.9, 0.9, 0.93], "900 K": [0.92, 0.92, 0.92, 0.94]}, "seebeck_mass_in_electron_masses": {"300 K": [1.6, 1.6, 1.6, 1.8], "600 K": [1.7, 1.7, 1.7, 1.9], "900 K": [1.8, 1.8, 1.8, 2.0]}, "highest_power_factor_over_relaxation_time_1e10_W_per_m_K2_s": {"300 K": 9.8, "600 K": 34, "900 K": 68}, "doping_at_that_power_factor_per_cm3": {"300 K": 2e+20, "600 K": 1e+21, "900 K": 1e+21}, "seebeck_coefficient_at_that_power_factor_microvolt_per_K": {"300 K": 120, "600 K": 105, "900 K": 151}, "gap_of_these_bands_eV": 4.68}, "ground_state": {"method": "r²SCAN+rVV10", "program": "dft", "energy_above_hull_meV_per_atom": 0, "magnetic_order": "none"}, "notes_on_the_results": {"notes": ["The bands are r²SCAN's, corrected by a fit to HSE06's own levels at 119 k-points. Near the edges the fit misses a point that is left out of it by about 1 meV, on average.", "The bands have a gap of 4.68 eV, against a gap of 3.94 eV in r²SCAN with spin–orbit coupling.", "Within 0.3 eV of their top, the valence bands have maxima at a point near k = (0.27, 0, 1) (2 valleys). Here k is in the reciprocal axes of the conventional cell. Valleys with a barrier of under 15 meV between them count as one.", "The highest power factor is sought among the dopings of 10¹⁷ to 10²¹ per cm³ that give the coefficient the carriers' own sign, and leave the Fermi level within 0.5 eV of the gap. At 600 and 900 K it is still rising at one of those limits."]}, "run_times": {"this_property": ["r²SCAN single point, 2 runs (2 atoms): 2 s (480 k-points) and 3 s (1,920 k-points) on 4 vCPUs (Intel Xeon).", "r²SCAN single point with band energies, 2 runs (2 atoms, 480 k-points): 1 s (bands at 18 k-points) and 3 s (bands at 499 k-points) on 4 vCPUs (Intel Xeon).", "r²SCAN+SOC single point with band energies, 5 runs (2 atoms, 480 k-points): from 3 s (bands at 71 k-points) to 9 s (bands at 251 k-points) on 4 vCPUs (AMD EPYC), summing to 28 s.", "Gaussian-process model of a hybrid's correction to the bands, 3 runs: 1 to 2 s each on 4 vCPUs (AMD EPYC), summing to 4 s.", "HSE06+SOC single point with band energies, 2 runs (2 atoms, 360 k-points, light settings): 37 s (bands at 28 k-points) and 37 s (bands at 20 k-points) on 16 vCPUs.", "BoltzTraP2, band interpolation and Boltzmann transport (2 atoms, 4 bands, 732 irreducible k-points): 32 s on 4 vCPUs (AMD EPYC).", "BoltzTraP2, band interpolation and search for valleys (2 atoms, 4 bands, 732 irreducible k-points): 28 s on 4 vCPUs (AMD EPYC).", "Together these used 26 vCPU-minutes."]}}